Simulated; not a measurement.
{"formula": "CsAgS", "space_group": "Cmcm", "property": "effective masses", "method": {"name": "r²SCAN+rVV10 without spin–orbit coupling or phonons, as the bare bands' conductivity masses, averaged over each edge's carriers at 300 K", "program": "The DFT code and BoltzTraP2 26.3.1", "known_error": "In our tests against HSE06 with spin–orbit coupling, r²SCAN's mean masses were 8% off for the electrons of 12 semiconductors and 13% off for the holes of nine, which were mostly too light."}, "notes": ["A carrier's mass is the harmonic mean over directions.", "The distance to the next band is the least at one k-point, among the states within 0.1 eV of the edge.", "Coordinates of k are in the reciprocal axes of the conventional cell.", "The remaining notes are on the crystal's structure and ground state.", "r²SCAN+rVV10 puts Cu's and Ag's filled d levels too high, so such a compound's gap is typically 0.6 to 1.1 eV too narrow, and can close."], "values": {"electron_mass_mₑ": 0.41, "electron_masses_by_direction_mₑ": {"along b": 0.28, "along c": 0.36, "along a": 0.99}, "electron_density_of_states_mass_mₑ": 0.7, "effective_density_of_conduction_states_at_300_K_per_cm3": 1.5e+19, "conduction_bottom_at": "near k = (0, 0.12, 0)", "distance_to_the_next_conduction_band_eV": 0.08, "hole_mass_mₑ": 1.2, "hole_masses_by_direction_mₑ": {"along c": 0.86, "along a": 0.92, "along b": 4.3}, "hole_density_of_states_mass_mₑ": 1.4, "effective_density_of_valence_states_at_300_K_per_cm3": 4.1e+19, "valence_top_at": "zone-boundary point k = (0, 1, 0)", "distance_to_the_next_valence_band_eV": 0.59}, "structure": {"cell": {"a": 6.958, "b": 8.646, "c": 6.395}, "sites": [["Cs", "4c", 0, 0.376, 0.25], ["Ag", "4a", 0, 0, 0], ["S", "4c", 0, 0.7987, 0.25]], "relaxed_in": "r²SCAN+rVV10", "starting_structure": "a calculated one from the Open Quantum Materials Database"}, "ground_state": {"method": "r²SCAN+rVV10", "program": "dft", "energy_above_hull_meV_per_atom": 0, "magnetic_order": "none"}, "notes_on_the_results": {"notes": ["The remaining notes are on the crystal's structure and ground state.", "An estimate puts this formula's other structure higher. It rests on a stored DFT result in the DFT code's r²SCAN, shifted by a fit to the scale of the DFT code's r²SCAN+rVV10. Only the shift depends on a structure that a learned potential relaxed."]}, "run_times": {"this_property": ["r²SCAN+rVV10 single point with band energies, 2 runs (6 atoms, 48 k-points): 4 s (bands at 1 k-point) and 10 s (bands at 58 k-points) on 4 vCPUs (AMD EPYC).", "r²SCAN+rVV10 single point with band energies, 5 runs (6 atoms, 48 k-points): from 5 s (bands at 184 k-points) to 9 s (bands at 231 k-points) on 16 vCPUs (AMD EPYC), summing to 33 s.", "BoltzTraP2, band interpolation and Boltzmann transport (6 atoms, 4 bands, 652 irreducible k-points): 31 s on 4 vCPUs (AMD EPYC).", "Together these used 12 vCPU-minutes."]}}